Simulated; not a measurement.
{"formula": "MgCd2Te3", "space_group": "Cc", "property": "point defect", "of": {"defect": "Mg vacancy"}, "method": {"name": "r²SCAN+rVV10 supercell at one k-point, searched from several starting structures in PBEsol, corrected for its size, and set against HSE06's band edges", "program": "VASP 6.6.1, with our DFT code for the band edges and the permittivity, and pydefect 0.10.1 for the correction", "known_error": "This sort of defect wasn't checked systematically, but donors' levels deeper than 0.1 eV were 0.4 eV from measured ones on average, and anion vacancies' 0.6 eV, and localised holes were up to 0.8 eV too deep; formation energies were 0.5 eV off for Schottky and Frenkel pairs, nearly all in halides, and a like calculation of neutral oxygen vacancies was 0.8 eV off."}, "notes": ["Charges from +4 to −2 were calculated, in a supercell of 48 atoms whose images lie 12.1 Å apart. There, at one mean-value k-point, away from Γ, VASP relaxed 39 defect structures with PBEsol, and then, with r²SCAN+rVV10, the best at each charge that the defect held. A relaxation stops, often at its first step in the second functional, once it is predicted to gain under 4 meV more in the first or 8 meV in the second, and that gain is counted. One that runs out of steps may have up to 50 meV left. The size correction (after Kumagai and Oba) uses a static permittivity of 9.1 to 9.2 by axis.", "The remaining notes are on the crystal's structure and ground state.", "The gap in r²SCAN+rVV10 is typically 20 to 30% too narrow, by our tests.", "With spin–orbit coupling a gap in r²SCAN+rVV10 is usually too narrow, so it needn't be nearer the real one than the gap without."], "caution": "Some of these results are doubtful; see the notes after them.", "values": {"host_band_gap_eV": 2.15, "stable_charges": [2, 0, -1, -2], "further_charges_may_be_stable": true, "transition_levels": [{"charges": "+2/0", "above_valence_band_eV": 0.26, "below_conduction_band_eV": 1.88}, {"charges": "0/-1", "above_valence_band_eV": null, "below_conduction_band_eV": null}, {"charges": "-1/-2", "above_valence_band_eV": 0.99, "below_conduction_band_eV": 1.15, "kind": "hole localised at the defect"}], "formation_energy_with_fermi_level_at_valence_band_top_eV": {"+2": 1.55, "0": 2.08, "-1": 2.39, "-2": 3.39}, "formation_energy_with_fermi_level_in_mid_gap_eV": 1.24, "growth_for_these_energies": {"favours_the_defect": "most", "chemical_potentials_from_elements_at_0_K_eV": {"Mg": -1.97}, "in_equilibrium_with": ["solid MgTe from the Materials Project", "solid MgTe₂ from the Materials Project"]}, "opposite_growth": {"chemical_potentials_from_elements_at_0_K_eV": {"Mg": -1.02}, "in_equilibrium_with": ["elemental Cd", "solid CdTe from the Materials Project", "solid MgTe from the Materials Project"], "adds_to_formation_energy_eV": 0.95}, "unpaired_electrons": {"+2": 0, "0": 0, "-1": 1, "-2": 0}, "capture_of_a_carrier": {"charge_before": -1, "captures": "electron", "zero_phonon_line_eV": 1.15, "relaxation_energy_eV": 0.29, "mean_phonon_energy_meV": 16, "huang_rhys_factor": 18.6, "classical_barrier_to_nonradiative_capture_eV": 0.63, "emission_peak_if_radiative_eV": 0.86, "emission_width_at_300_K_eV": 0.29}}, "structure": {"cell": {"a": 7.946, "b": 13.766, "c": 7.953, "beta": 109.47}, "sites": [["Mg", "4a", 0, 0.0829, 0], ["Cd", "4a", 0.0007, 0.2493, 0.5018], ["Cd", "4a", 0.0013, 0.4166, 0.0012], ["Te", "4a", 0.3715, 0.0836, 0.1244], ["Te", "4a", 0.3776, 0.2522, 0.6251], ["Te", "4a", 0.3784, 0.4189, 0.1291]], "relaxed_in": "r²SCAN+rVV10", "starting_structure": "a calculated one from the Alexandria database"}, "ground_state": {"method": "r²SCAN+rVV10", "program": "our DFT code", "energy_above_hull_meV_per_atom": 2, "magnetic_order": "none"}, "notes_on_the_results": {"notes": ["Aligned by the mean electrostatic potential, HSE06's valence-band top lies 0.24 eV below r²SCAN+rVV10's, and its conduction-band bottom 0.13 eV above r²SCAN+rVV10's, whose gap is 1.78 eV with the supercell's settings. These values leave out spin–orbit coupling, which narrows the ground state's gap by 0.26 eV. Unless it is said below, a deep level stays put while those edges move, so its depth changes by that edge's shift.", "The level (+2/0) takes more than one electron at once, and there the charge +1 lies at most 0.26 eV higher (which is what a free hole adds to the charge of 0), so the size of any negative U isn't known. The level (0/−1) isn't settled, since if the localised hole comes out too deep, it comes out too near the valence band. The crossing (0/−2) doesn't depend on that, and lies 0.65 eV above the valence-band top. At the level (−1/−2) the hole is localised on a single Te (one with 2 Cd and 1 Mg neighbours). Its energy is taken from the orbital that it empties, in the distorted cell with that orbital filled, since r²SCAN would spread it out, and moves with the valence-band top from r²SCAN to HSE06.", "At a charge of −2, its 4 nearest Te (at first 2.78 Å away) move about 0.3 Å inwards. At a charge of 0, its 4 nearest Te (at first 2.78 Å away) move by 0.3 to 0.6 Å inwards, and two Te have formed a bond of 2.85 Å. At a charge of +2, one Te atom nearby moves 3.4 Å, into the empty site, and then has 3 Te at 2.96 Å. At a charge of −1 the defect has the localised hole. 55% of its orbital is on one Te, with 6% on another Te, 4.5 Å away. The first Te's bond to Mg, of 2.74 Å, lengthens by 0.07 Å, and its 2 bonds to Cd, of 2.78 Å, lengthen by 0.07 Å. The Te moves 0.35 Å relative to those neighbours.", "These energies put the crystal 2 meV per atom above its competing phases of other formulas, which is within the functional's error, so it is taken as level with them, which narrows the chemical potentials' range or fixes them.", "At a charge of −1 the defect can capture an electron from the conduction-band bottom, which frees 1.15 eV. The atoms then move, by 5.9 amu^½ Å in mass-weighted distance, and give 0.29 eV to phonons, so the emission peaks at 0.86 eV. Of that relaxation, 0.08 eV is the correction for the cell's size, mostly for the ions' polarisation beyond it. The motion and its forces are only those within the cell. By the forces that set off that motion, the phonons' mean energy is 16 meV, and so the Huang–Rhys factor is 19. That makes the band 0.16 eV wide at half its height in the cold, and 0.29 eV at 300 K. The two states' parabolas cross 0.63 eV up, which is the classical barrier to capture without light. Any error in HSE06's gap passes into these energies. Stiff modes rule the phonons' mean energy, so the Huang–Rhys factor is a lower bound. In our tests in GaN, this method's emission peaks were 0.15 to 0.9 eV too low.", "At a charge of 0 or above, the vacancy's holes can bond the anions around it in many ways. So further starting structures brought those anions together, or moved one towards the empty site. The most promising new structures, if any, were also relaxed in r²SCAN+rVV10, and count where it finds them clearly lower. A still lower one isn't ruled out. That near the valence-band top, and at so high a charge, (+2/0) may not lie in the gap at all, given the error of the correction for the cell's size.", "These numbers aren't settled, and are only for information. Counted from the valence-band top, the runs put the level (0/−1) at 0.31 eV.", "With the Fermi level less than 0.45 eV below the conduction-band bottom its energy is below zero, so it would form until it had pushed the Fermi level back.", "At a charge of +2 it has in effect become Te on Mg's site beside a vacancy of Te. No barrier to that change was calculated, so a plain vacancy may persist, with other levels. Only the nearest neighbours are listed, so longer bonds may be left out."]}, "run_times": {"this_property": ["Our DFT code, r²SCAN single point, 2 runs (12 atoms): 16 s (3×3×3 k-mesh) and 43 s (96 k-points) on 4 vCPUs (Intel Xeon 6975P-C).", "Our DFT code, r²SCAN single point with band energies, 3 runs (12 atoms): from 18 s (3×3×3 k-mesh, bands at 5 k-points) to 40 s (3×3×3 k-mesh, bands at 80 k-points) on 4 vCPUs, summing to 88 s.", "Our DFT code, HSE06 single point (12 atoms, 3×3×3 k-mesh): 2.4 min on 16 vCPUs (AMD EPYC).", "Our DFT code, r²SCAN DFPT Γ-point phonons, permittivity and Born charges with their ground state (12 atoms, 36 k-points, 180-point k-mesh for the density and further k-points of its own for the field's response): 11 s on one H100 GPU.", "pydefect, finite-size charge corrections, 42 runs: 2 to 4 s each on 4 vCPUs (AMD EPYC), summing to 1.7 min.", "Its runs, timed or not, include those on the perfect crystal, and any on an element, but not those behind its hull of competing phases."]}}